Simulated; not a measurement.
{"series": "Binding of CH₂N₅⁻, to give Cu(I) with n × 5-aminotetrazolate, at a net charge of +1 − n", "what_changes": "the number of ligands, n", "about": "These values are gathered from the members' own records, and the series may have further members that aren't given here. A pair of members is compared in the methods that have both. The methods disagree on it if two put it in opposite orders, each by more than any stated margin, and it's otherwise too close to tell if one is within that margin. Signs are counted likewise. A percentage is null where the mean size is within the margin. Agreement between methods doesn't show that they're right.", "quantities": [{"quantity": "log₁₀ K of binding, with 12 outer waters", "methods_and_checks": ["Single points in def2-TZVPD and SMD water, with any CCSD(T) in a local approximation (DLPNO) and near its basis limit, on B3LYP-D4's structures and vibrations of the lowest forms that a learned potential proposed, at 25 °C. Any CCSD(T) has ωB97M-V's outer waters. All methods share their arrangements, which scatter by about 6 kJ/mol a solute, so small differences between members may be chance. Against 553 binding constants that were measured, or follow from measured constants, ωB97M-V's values with 12 outer waters were 2.5 powers of ten off on average (50% of their mean size), with a mean error of +1.8. The other methods' average misses were: PBE0-D3(BJ) 3.3, r²SCAN-D4 2.9, CCSD(T) 2.5 (on 131). Between like-charged cases that differ only in the ion or the ligand, the 2741 changes were off by 67% of their measured mean size, and 92% of the 1754 of a power of ten or more had the right sign. Within one oxidation state, the 2708 changes were off by 67% of their measured mean size, and 92% of the 1736 of a power of ten or more had the right sign. The check of ωB97M-V, whose marks were 2 powers of ten, 50% and 85%, was missed."], "members": [{"member": "n = 1", "note": "[Cu(H₂O)₄]⁺ + CH₂N₅⁻ ⇌ [Cu(CH₂N₅)(H₂O)] + 3 H₂O.", "ωB97M-V": 5.7, "PBE0-D3(BJ)": 7.2, "r²SCAN-D4": 8.1, "CCSD(T)": 9.7}, {"member": "n = 2", "note": "[Cu(CH₂N₅)(H₂O)] + CH₂N₅⁻ ⇌ [Cu(CH₂N₅)₂]⁻ + H₂O.", "ωB97M-V": 7.0, "PBE0-D3(BJ)": 6.7, "r²SCAN-D4": 7.0, "CCSD(T)": 7.5}], "agreement": {"margin": 0.5, "all methods": {"on_each_member's_sign": {"agree": 2, "disagree": 0}, "on_each_pair's_order": {"agree": 0, "disagree": 1}}, "PBE0-D3(BJ) against ωB97M-V": {"on_each_member's_sign": {"agree": 2, "disagree": 0}, "on_each_pair's_order": {"agree": 0, "disagree": 0, "too_close_to_tell": 1}, "mean_difference": 0.6, "mean_absolute_difference_as_percent_of_the_mean_size": 14.2, "mean_absolute_difference_in_changes_between_members_as_percent_of_their_mean_size": 138.5}, "r²SCAN-D4 against ωB97M-V": {"on_each_member's_sign": {"agree": 2, "disagree": 0}, "on_each_pair's_order": {"agree": 0, "disagree": 1}, "mean_difference": 1.2, "mean_absolute_difference_as_percent_of_the_mean_size": 18.9, "mean_absolute_difference_in_changes_between_members_as_percent_of_their_mean_size": 184.6}, "CCSD(T) against ωB97M-V": {"on_each_member's_sign": {"agree": 2, "disagree": 0}, "on_each_pair's_order": {"agree": 0, "disagree": 1}, "mean_difference": 2.25, "mean_absolute_difference_as_percent_of_the_mean_size": 35.4, "mean_absolute_difference_in_changes_between_members_as_percent_of_their_mean_size": 269.2}}}, {"quantity": "log₁₀ K of binding, with no outer waters", "methods_and_checks": ["Single points in def2-TZVPD and SMD water, with any CCSD(T) in a local approximation (DLPNO) and near its basis limit, on B3LYP-D4's structures and vibrations of the lowest forms that a learned potential proposed, at 25 °C. Each species' form was chosen by ωB97M-V, allowing for outer waters, and so needn't be its lowest without them, or in another method. Against 553 binding constants that were measured, or follow from measured constants, ωB97M-V's values with no outer waters were 9.3 powers of ten off on average (185% of their mean size), with a mean error of +9.3. The other methods' average misses were: PBE0-D3(BJ) 10.0, r²SCAN-D4 10.1, LC-ωPBE-D3(BJ) 10.4, CCSD(T) 9.1 (on 188). Between like-charged cases that differ only in the ion or the ligand, the 2741 changes were off by 121% of their measured mean size, and 93% of the 1754 of a power of ten or more had the right sign. Within one oxidation state, the 2708 changes were off by 120% of their measured mean size, and 93% of the 1736 of a power of ten or more had the right sign. The check of ωB97M-V, whose marks were 2 powers of ten, 50% and 85%, was missed."], "members": [{"member": "n = 1", "note": "[Cu(H₂O)₄]⁺ + CH₂N₅⁻ ⇌ [Cu(CH₂N₅)(H₂O)] + 3 H₂O.", "ωB97M-V": 9.9, "PBE0-D3(BJ)": 11.6, "r²SCAN-D4": 11.9, "LC-ωPBE-D3(BJ)": 12.4, "CCSD(T)": 13.9}, {"member": "n = 2", "note": "[Cu(CH₂N₅)(H₂O)] + CH₂N₅⁻ ⇌ [Cu(CH₂N₅)₂]⁻ + H₂O.", "ωB97M-V": 7.6, "PBE0-D3(BJ)": 8.8, "r²SCAN-D4": 9.5, "LC-ωPBE-D3(BJ)": 9.1, "CCSD(T)": 8.1}], "agreement": {"margin": 0.5, "all methods": {"on_each_member's_sign": {"agree": 2, "disagree": 0}, "on_each_pair's_order": {"agree": 1, "disagree": 0}}, "PBE0-D3(BJ) against ωB97M-V": {"on_each_member's_sign": {"agree": 2, "disagree": 0}, "on_each_pair's_order": {"agree": 1, "disagree": 0}, "mean_difference": 1.45, "mean_absolute_difference_as_percent_of_the_mean_size": 16.6, "mean_absolute_difference_in_changes_between_members_as_percent_of_their_mean_size": 21.7}, "r²SCAN-D4 against ωB97M-V": {"on_each_member's_sign": {"agree": 2, "disagree": 0}, "on_each_pair's_order": {"agree": 1, "disagree": 0}, "mean_difference": 1.95, "mean_absolute_difference_as_percent_of_the_mean_size": 22.3, "mean_absolute_difference_in_changes_between_members_as_percent_of_their_mean_size": 4.3}, "LC-ωPBE-D3(BJ) against ωB97M-V": {"on_each_member's_sign": {"agree": 2, "disagree": 0}, "on_each_pair's_order": {"agree": 1, "disagree": 0}, "mean_difference": 2.0, "mean_absolute_difference_as_percent_of_the_mean_size": 22.9, "mean_absolute_difference_in_changes_between_members_as_percent_of_their_mean_size": 43.5}, "CCSD(T) against ωB97M-V": {"on_each_member's_sign": {"agree": 2, "disagree": 0}, "on_each_pair's_order": {"agree": 1, "disagree": 0}, "mean_difference": 2.25, "mean_absolute_difference_as_percent_of_the_mean_size": 25.7, "mean_absolute_difference_in_changes_between_members_as_percent_of_their_mean_size": 152.2}}}, {"quantity": "the product's shortest bond from the centre to that ligand, in Å", "methods_and_checks": ["B3LYP-D4 in C-PCM water, with no outer waters. Each species' form was chosen by ωB97M-V, allowing for outer waters, and so needn't be its lowest without them, or in another method."], "members": [{"member": "n = 1", "note": "In [Cu(CH₂N₅)(H₂O)].", "B3LYP-D4": 1.872}, {"member": "n = 2", "note": "In [Cu(CH₂N₅)₂]⁻.", "B3LYP-D4": 1.882}]}]}